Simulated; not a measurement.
{"formula": "Y2Co3NiP4", "space_group": "P-4m2", "property": "relaxed structure and formation energy", "method": {"name": "r²SCAN", "program": "dft", "known_error": "On magnetic metals in our tests, it missed measured formation enthalpies by 0.08 eV per atom and volumes by 2% on average. Its competing phases and elements may have used any of our builds. Put on one zero, their energies agreed within 0.13 meV per atom in nine of ten, but about one magnetic run in fifty ended in another state."}, "notes": ["A learned potential took the relaxation's first steps, and DFT finished it. No distortion of lower symmetry was looked for, except any that an order of spins or orbitals brings, so the crystal may be unstable against one.", "The hull is built from a list of measured and predicted phases of these elements, in the same method. Most of those were relaxed by a learned potential and then loosely by DFT, which in a few left the potential's cell as it was.", "In our tests the cohesive energies of 22 transition metals missed by 0.4 eV per atom on average, and a compound carries its elements' errors in proportion.", "The states at the Fermi level are averaged over about 0.1 eV.", "A label such as Co1 counts that element's sites, in the structure's order.", "Our list of phases has no other structure of this formula, so none was compared.", "r²SCAN puts the magnetic metals Cr, Fe and Co too low in energy beside many of their compounds, so one that has been made can seem unstable, most of all where that element is among its competing phases. In our tests, the formation energies of CoSb, Co₂P, Zr₂Co, HfCo₂, FeGe, FeSi and Cr₃Si lay about 0.1 to 0.2 eV per atom above measured ones, but those of Pt's alloys with Cr or Fe (CrPt₃, FePt, FePt₃ and Fe₃Pt) lay about as far below.", "r²SCAN can give a metal moments that are too large, or that the real one lacks, and can choose the wrong order."], "structure": {"cell": {"a": 3.913, "c": 9.052}, "sites": [["Y", "2g", 0, 0.5, 0.2559], ["Co", "1a", 0, 0, 0], ["Co", "2g", 0, 0.5, 0.6116], ["Ni", "1b", 0.5, 0.5, 0], ["P", "1c", 0.5, 0.5, 0.5], ["P", "1d", 0, 0, 0.5], ["P", "2g", 0, 0.5, 0.8612]], "relaxed_in": "r²SCAN", "before_relaxation": {"source": "a calculated one from the Alexandria database", "space_group": "P-4m2", "cell": {"a": 3.931, "c": 9.104}, "sites": [["Y", "2g", 0, 0.5, 0.2557], ["Co", "1a", 0, 0, 0], ["Co", "2g", 0, 0.5, 0.6128], ["Ni", "1b", 0.5, 0.5, 0], ["P", "1c", 0.5, 0.5, 0.5], ["P", "1d", 0, 0, 0.5], ["P", "2g", 0, 0.5, 0.8615]]}}, "values": {"formation_energy_eV_per_atom": -1.026, "energy_above_hull_meV_per_atom": 22, "cohesive_energy_eV_per_atom": 5.09, "band_gap_eV": 0.0, "states_at_fermi_level_per_eV_per_atom": 0.32, "unenhanced_sommerfeld_coefficient_mJ_per_K2_per_mol_of_atoms": 0.76, "density_g_per_cm3": 6.44, "volume_Å3_per_atom": 13.86, "magnetic_order": "antiferromagnetic", "kind_of_order_is_decided_in_this_method": true, "net_moment_μB_per_formula_unit": 0.0, "dimensions_of_bonding": 3, "is_polar": false, "nearest_neighbours_Å": {"Co–P": 2.2, "Ni–P": 2.32, "Y–P": 2.95}, "neighbours": {"Y": "8 P (4 at 2.95 and 4 at 2.96 Å), 7 Co (4 at 3.02, 2 at 3.03 and 1 at 3.22 Å) and 2 Ni at 3.03 Å [1 more P at 3.57 Å]", "Co1": "4 P at 2.32 Å, 4 Ni at 2.77 Å and 4 Y at 3.03 Å [CoP₄ tetrahedron, angles 107 to 115°]", "Co2": "5 P (4 at 2.20 and 1 at 2.26 Å) and 5 Y (4 at 3.02 and 1 at 3.22 Å) [distorted CoP₅ square pyramid]", "Ni": "4 P at 2.32 Å, 4 Co at 2.77 Å and 4 Y at 3.03 Å [NiP₄ tetrahedron, angles 107 to 115°]", "P1 and P2": "4 Co at 2.20 Å and 4 Y at 2.95 Å", "P3": "3 Co (1 at 2.26 and 2 at 2.32 Å), 2 Ni at 2.32 Å and 4 Y at 2.96 Å"}, "shortest_distances_of_other_pairs_Å": {"Co–Co": 3.43, "Y–Y": 3.91, "Ni–Ni": 3.91}, "lowest_mixture_of_other_formulas": [{"formula": "YCo2P2", "space_group": "I4/mmm", "share_of_atoms": 0.675, "formation_energy_eV_per_atom": -1.033, "structure_is_by_analogy": true}, {"formula": "Y6Ni20P13", "space_group": "P-6", "share_of_atoms": 0.195, "formation_energy_eV_per_atom": -0.968, "structure_is_from": "the Materials Project"}, {"formula": "YP", "space_group": "Fm-3m", "share_of_atoms": 0.07, "formation_energy_eV_per_atom": -1.872, "structure_is_from": "the Materials Project"}, {"formula": "CoP", "space_group": "Pnma", "share_of_atoms": 0.06, "formation_energy_eV_per_atom": -0.505, "structure_is_from": "the Materials Project"}], "energy_above_that_mixture_meV_per_atom": 22}, "notes_on_the_results": {"notes": ["Through its 8 P, Y shares faces with 4 Y and 5 Co, edges with 4 Y, 2 Co and 2 Ni, and corners with 4 Y, 8 Co and 4 Ni. Through its 4 P, Co1 shares edges with 4 Y and 4 Ni, and corners with 8 Y and 8 Co (Co–P–Co 115 to 123°). Through its 5 P, Co2 shares faces with 5 Y, edges with 4 Co, and corners with 4 Y, 6 Co (Co–P–Co 123 to 125°) and 2 Ni. Through its 4 P, Ni shares edges with 4 Y and 4 Co, and corners with 8 Y, 4 Co and 4 Ni (Ni–P–Ni 115°).", "The formation energy is relative to hcp Y (ferromagnetic in r²SCAN, unlike the real metal; the moments lower that metal by about 40 meV per Y atom), ferromagnetic fcc Co (lower in r²SCAN than its usual form), ferromagnetic fcc Ni and black P (measured enthalpies usually start from red P or else from white P, which lies higher)."]}, "run_times": {"relaxation_and_ground_state": ["The learned potential PET-OMat, first guess at the structure, which DFT may not use (10 atoms): 8 s on 4 vCPUs (AMD EPYC).", "r²SCAN single point, 9 runs (10 atoms): from 11 s (64 k-points, spin-polarised) to 46 s (648 k-points, spin-polarised) on 4 vCPUs (AMD EPYC), summing to 3.8 min.", "r²SCAN single point, 8 runs (spin-polarised): from 15 s (20 atoms, 147 k-points, light settings) to 41 s (40 atoms, 100 k-points, light settings) on 16 vCPUs (AMD EPYC), summing to 3.3 min.", "r²SCAN relaxation (10 atoms, 256 k-points, spin-polarised, 5 steps): 19 s on 16 vCPUs (AMD EPYC).", "r²SCAN single point with band energies (20 atoms, 324 k-points, bands at 111 k-points, spin-polarised): 54 s on 16 vCPUs (AMD EPYC).", "Together these used 88 vCPU-minutes."]}}